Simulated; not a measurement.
{"film": "amorphous SiO₂ of ordinary density, built by bond switching", "guest": "Al", "charge": "0", "method": "Plane-wave PAW DFT in our DFT code, at Γ, in fixed periodic cells with one added atom of the guest. Many starts were proposed by a learned potential, and r²SCAN found every structure here, with a cutoff of 330 eV, coarse grids and a held total spin. Energies are single points at those structures, with a free spin and the program's search for lower electronic states, in r²SCAN, r²SCAN+rVV10 and PBEsol at 570 eV, and in HSE06 and DD-PBE0 at 510 eV. (The cutoffs are smooth, and the program's warnings quote their upper ends, 10% higher.) Another method may prefer another site, spin or path than r²SCAN's. DD-PBE0 is PBE0 with 1/ε∞ of exact exchange, here 0.47. A full shell with a wide gap was tested for a magnetic state only in r²SCAN. There is no spin–orbit coupling, and no thermal or zero-point term. A cell's highest filled and lowest empty Kohn–Sham levels are given where they lie at the guest, shifted for its images, which can put them outside the gap.", "cells": "The film is modelled by 5 periodic cells, with no surface, which were chosen from 12 for a low energy and a wide gap. Each was built from chosen groups, with no dangling bond, by Wooten, Winer and Weaire's bond switching on our own rough springs, at a chosen 2.2 g/cm³, so its chemistry is assumed, and a deposited film has more defects. The learned potential PET-MAD-S 1.6 then relaxed each, with or without a brief anneal, and kept whichever of 50 or more local disturbances lowered it, and r²SCAN+rVV10 relaxed it to zero stress. This record uses 2 of them.", "check_against_measurements": "This film and charge haven't been checked. In the method's main check, which it missed, singly charged ions' barriers in SiO₂ and As₂Se₃ were about a quarter too low. Six looser comparisons were from 56% too low to 31% too high, and four disputed or doubtful measurements were missed by factors of 2 to 9.", "known_errors": "Cells' barriers scatter by a median 21% of their mean. A missed chain leaves a barrier too high, and a missed site too low. Searched twice as hard from another seed, 11 barriers under 2.8 eV moved by a mean of 7% (37% at worst). Higher ones are usually too high: 11 moved by a mean of 12% (39% at worst), mostly downwards. The RPA, at r²SCAN's structures, differed from 113 full shells' barriers by a mean of 4%, and VASP's r²SCAN from 14 barriers by 1%. In cells four times as large, 9 barriers at charge +1 moved by a mean of 1.4%, and 3 other saddles weren't found again. Real films have rarer and deeper traps, and other defects, than a few small cells do.", "film_alone": {"atoms_in_a_cell": {"Si": 36, "O": 72}, "density_g_per_cm3": 2.27, "r²SCAN_permittivity_at_Γ_as_a_median_of_three_cells": {"static": 3.81, "optical": 2.13}, "gap_at_Γ_eV": {"r²SCAN": 6.45, "r²SCAN+rVV10": 6.32, "PBEsol": 5.72, "HSE06": 7.55, "DD-PBE0": 10.63}}, "definitions": "A cell's barrier is the highest top on the lowest chain of hops found that takes the guest from its lowest site to a site at least 10 Å away, and counts from the lowest site. The search, in r²SCAN, pulled the guest from the low sites in many directions, ran elastic bands between some of them, converged the saddles that mattered, and relaxed to both sides of each. The other methods were run only at the first site and r²SCAN's one or two highest tops, so they can miss their own highest. It's that atom's own barrier, with no field and no other defect. The charge is the whole cell's, and the barrier has no correction for its images. The film's strain energy is that of its atoms as they stand, with the guest taken away, over the untouched film. Its lasting change compares the last site with the first, each emptied and relaxed. Two of the film's atoms count as bonded up to 0.33 Å over their covalent radii's sum, unless both are Si, Ge, B or P and they share two or more N, O or C neighbours. A bond is listed as broken or made only if their distance also changes by over 0.5 Å, and a metal's contacts with metals, Si or Ge aren't listed.", "this_charge's_mean_energy_over_the_stablest_at_mid-gap_eV": {"r²SCAN": 0.66, "HSE06": 1.01}, "mean_barrier_eV": {"r²SCAN": 2.64, "r²SCAN+rVV10": 2.63, "PBEsol": 2.32, "HSE06": 2.64, "DD-PBE0": 2.74}, "methods_spread_percent_of_r²SCAN's": 16, "methods_agree_on_the_cells'_order": true, "rates": {"about": "log₁₀ of the rate a second of such a move, from each method's mean barrier, with an assumed prefactor of 10¹³ a second, no field, and the film and the charge unchanged. An error of 0.2 eV is 1.5 powers of ten at 400 °C.", "100 °C": {"r²SCAN": -22.7, "r²SCAN+rVV10": -22.5, "PBEsol": -18.3, "HSE06": -22.7, "DD-PBE0": -24.0, "r²SCAN's_slowest_and_fastest_cells": [-23.9, -21.5]}, "400 °C": {"r²SCAN": -6.8, "r²SCAN+rVV10": -6.7, "PBEsol": -4.4, "HSE06": -6.8, "DD-PBE0": -7.5, "r²SCAN's_slowest_and_fastest_cells": [-7.5, -6.1]}}, "by_cell": {"cell 1": {"search": "11 paths that a learned potential proposed, 209 pulls and 20 bands met 142 sites and 39 converged saddles, in 9,814 force calls, of which the last 4,145 gained little or nothing.", "barrier_eV": {"r²SCAN": 2.55, "r²SCAN+rVV10": 2.54, "PBEsol": 2.25, "HSE06": 2.57, "DD-PBE0": 2.57}, "r²SCAN": {"lowest_site": {"film's_bonds_changed": {"broken": {"Si–O": 2}}, "neighbours_Å": "O 1.69, O 1.70, O 1.81, O 1.81", "guest's_Bader_charge_e": 2.59, "cell's_moment_μB": 1.0, "guest's_Hirshfeld_moment_μB": 0.02, "highest_filled_level": {"over_the_film's_valence_edge_eV": 4.09, "share_on_the_guest": 0.0}, "lowest_empty_level": {"over_the_film's_valence_edge_eV": 6.16, "share_on_the_guest": 0.0}, "film's_strain_energy_eV": 12.31, "atoms_within_3.6_Å_of_the_guest_xyz": "O 1.30 0.95 0.50; O -1.24 0.67 -0.94; O 0.55 -1.59 -0.66; O -0.66 -0.92 1.42; Si -0.07 -2.67 0.79; O 1.53 -0.24 -2.60; Si -2.15 1.98 -0.84; Si 1.42 -1.76 -2.07; Si 2.15 1.54 1.72; Si -1.98 -0.77 2.40; O -2.16 2.55 0.68; O -3.24 -0.52 1.41"}, "highest_top": {"distance_from_the_lowest_site_Å": 2.4, "film's_bonds_changed_since_then": {"broken": {"Si–O": 1}, "made": {"Si–O": 1}}, "neighbours_Å": "O 1.72, O 1.89, Si 2.38", "guest's_Bader_charge_e": 1.72, "cell's_moment_μB": 1.0, "guest's_Hirshfeld_moment_μB": 0.61, "highest_filled_level": {"over_the_film's_valence_edge_eV": 3.31, "share_on_the_guest": 0.51}, "lowest_empty_level": {"over_the_film's_valence_edge_eV": 5.31, "share_on_the_guest": 0.5}, "film's_strain_energy_eV": 8.87, "atoms_within_3.6_Å_of_the_guest_xyz": "O -1.21 0.93 0.80; O 0.67 1.41 -1.07; Si -0.97 0.52 -2.11; O 1.50 0.56 1.94; Si 1.49 2.61 -0.32; Si -2.78 0.83 1.03; O 0.75 2.93 1.10; O -0.21 -0.30 -3.26; Si 0.87 2.03 2.43; O -3.06 -0.68 1.53; O 2.97 1.99 0.01"}, "hops": [{"top_eV": 2.55, "neighbours_at_the_top_Å": "O 1.72, O 1.89, Si 2.38", "next_site_eV": 1.72, "neighbours_there_Å": "O 1.70, Si 2.47", "guest_moves_Å": 2.7, "film's_largest_move_Å": 2.4, "lesser_sites_passed": 2}, {"top_eV": 2.02, "neighbours_at_the_top_Å": "O 1.88", "next_site_eV": 1.44, "neighbours_there_Å": "none (the nearest is O at 2.68)", "guest_moves_Å": 5.5, "film's_largest_move_Å": 1.5, "lesser_sites_passed": 3}, {"top_eV": 1.6, "neighbours_at_the_top_Å": "none (the nearest is O at 2.63)", "next_site_eV": 1.15, "neighbours_there_Å": "none (the nearest is O at 2.97)", "guest_moves_Å": 5.9, "film's_largest_move_Å": 0.1, "lesser_sites_passed": 1}], "film's_bonds_changed_at_the_end": {"made": {"Si–O": 2}}, "lasting_change_in_the_film_eV": 0.0}}, "cell 2": {"search": "4 paths that a learned potential proposed, 569 pulls and 34 bands met 136 sites and 42 converged saddles, in 16,893 force calls, of which the last 4,186 gained little or nothing.", "barrier_eV": {"r²SCAN": 2.73, "r²SCAN+rVV10": 2.73, "PBEsol": 2.39, "HSE06": 2.7, "DD-PBE0": 2.91}, "r²SCAN": {"lowest_site": {"film's_bonds_changed": {"broken": {"Si–O": 2}}, "neighbours_Å": "O 1.72, O 1.73, O 1.95, Si 2.43", "guest's_Bader_charge_e": 2.43, "cell's_moment_μB": 1.0, "guest's_Hirshfeld_moment_μB": 0.14, "highest_filled_level": {"over_the_film's_valence_edge_eV": 3.6, "share_on_the_guest": 0.17}, "lowest_empty_level": {"over_the_film's_valence_edge_eV": 5.59, "share_on_the_guest": 0.17}, "film's_strain_energy_eV": 9.67, "atoms_within_3.6_Å_of_the_guest_xyz": "O -0.32 -1.69 -0.05; O -1.26 0.90 0.75; O 1.34 0.54 1.31; Si 1.00 0.25 -2.20; O -0.41 -0.14 -2.97; Si 0.92 0.11 2.90; Si -1.56 1.45 2.22; Si -0.85 -2.81 -1.07; Si 2.39 1.82 1.00; O 0.64 -1.48 2.84; O 2.11 2.49 -0.42; O -0.33 1.02 3.24; O -1.90 -1.70 2.44; O 1.33 1.76 -2.80"}, "highest_top": {"distance_from_the_lowest_site_Å": 1.2, "film's_bonds_changed_since_then": {"made": {"Si–O": 1}}, "neighbours_Å": "O 1.70, O 1.98, Si 2.34", "guest's_Bader_charge_e": 1.88, "cell's_moment_μB": 1.0, "guest's_Hirshfeld_moment_μB": 0.29, "highest_filled_level": {"over_the_film's_valence_edge_eV": 4.24, "share_on_the_guest": 0.27}, "lowest_empty_level": {"over_the_film's_valence_edge_eV": 5.6, "share_on_the_guest": 0.26}, "film's_strain_energy_eV": 7.71, "atoms_within_3.6_Å_of_the_guest_xyz": "O -1.29 -0.23 1.08; O 1.50 -0.24 1.27; Si 0.99 -1.10 -1.81; O 0.38 -2.53 -0.88; Si -1.30 0.45 2.53; O 2.48 1.54 -0.46; Si 2.79 0.77 0.90; Si 1.24 -0.89 2.81; O 2.03 0.04 -2.59; O -1.18 2.05 2.31; O 0.03 -0.02 3.38; Si 2.21 1.55 -2.07; O 0.07 -1.39 -3.12; O 0.90 2.47 -2.24"}, "hops": [{"top_eV": 2.73, "neighbours_at_the_top_Å": "O 1.70, O 1.98, Si 2.34", "next_site_eV": 1.3, "neighbours_there_Å": "O 1.70, Si 2.44", "guest_moves_Å": 2.4, "film's_largest_move_Å": 1.5, "lesser_sites_passed": 2}, {"top_eV": 2.29, "neighbours_at_the_top_Å": "O 1.70, O 1.93, Si 2.46", "next_site_eV": 1.38, "neighbours_there_Å": "O 1.72, O 1.74, O 1.76, Si 2.43", "guest_moves_Å": 0.8, "film's_largest_move_Å": 1.3, "lesser_sites_passed": 1}, {"top_eV": 1.93, "neighbours_at_the_top_Å": "O 1.71, O 1.72, O 1.73, Si 2.55", "next_site_eV": 1.06, "neighbours_there_Å": "O 1.69, O 1.70, O 1.78", "guest_moves_Å": 1.8, "film's_largest_move_Å": 1.5, "lesser_sites_passed": 3}, {"top_eV": 2.5, "neighbours_at_the_top_Å": "O 1.96, O 2.10, Si 2.47", "next_site_eV": 1.18, "neighbours_there_Å": "O 1.72, Si 2.44", "guest_moves_Å": 6.0, "film's_largest_move_Å": 1.8, "lesser_sites_passed": 4}, {"top_eV": 2.19, "neighbours_at_the_top_Å": "O 1.68, O 1.79, O 2.19", "next_site_eV": 1.26, "neighbours_there_Å": "O 1.69, O 1.83, O 1.88", "guest_moves_Å": 1.3, "film's_largest_move_Å": 1.8, "lesser_sites_passed": 2}, {"top_eV": 2.33, "neighbours_at_the_top_Å": "O 1.68, O 1.71, Si 2.68", "next_site_eV": 1.59, "neighbours_there_Å": "O 1.69, O 1.71, O 2.10, Si 2.47", "guest_moves_Å": 2.2, "film's_largest_move_Å": 1.6}], "film's_bonds_changed_at_the_end": {"broken": {"Si–O": 2}, "made": {"Si–O": 2}}, "lasting_change_in_the_film_eV": 0.0}}}, "run_times": ["further relaxations at one charge, in r²SCAN at the searches' cutoff, in our DFT code, 2 runs (109 atoms): 99 to 107 s each on one H200.", "a stretch of the search for hops, in r²SCAN at the searches' cutoff, in our DFT code, 4 runs (109 atoms): 606 to 2,679 s each on one H200.", "searches for saddles and their ends with a learned potential, and not DFT, 4 runs (109 atoms): 618 to 832 s each on one shared H100.", "saddles from proposed paths, in r²SCAN at the searches' cutoff, in our DFT code, 2 runs (109 atoms): 112 to 380 s each on one H200.", "bands that could complete a lower chain, in r²SCAN at the searches' cutoff, in our DFT code, 2 runs (109 atoms): 100 to 152 s each on one H100.", "single points in r²SCAN, with the search for lower states, in our DFT code, 5 runs (108 to 109 atoms): 359 to 553 s each on 8 vCPUs (AMD EPYC).", "single points in r²SCAN, then r²SCAN+rVV10, then PBEsol, with the search for lower states, in our DFT code, 4 runs (109 atoms): 160 to 251 s each on 8 vCPUs (AMD EPYC).", "single points in HSE06, then DD-PBE0, with the search for lower states, in our DFT code, 4 runs (109 atoms): 21 to 34 s each on one H200.", "relaxations of the film with the guest taken out, in r²SCAN at the searches' cutoff, in our DFT code, 2 runs (108 atoms): 225 to 339 s each on 4 vCPUs (AMD EPYC)."]}